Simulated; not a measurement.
{"step": "SiCl* + H* → HCl* + Si*", "face": "TiSi(210)", "about": "Part of a network of reactions for the thermal atomic layer deposition of TiSi on itself. The slab was cut from the crystal at rev-vdW-DF2's lattice (a = 6.520, b = 3.632, c = 4.994 Å), and is 8.2 Å thick, with its lowest 56% of atoms held and Si outermost. In rev-vdW-DF2 it had the lowest surface energy of 38 endings of 9 low-index faces that aren't polar, each in its smallest cell, at chemical potentials midway between those of the film's equilibria with its two neighbouring solids. In rev-vdW-DF2's tests of this slab with Cl, CO and an adatom, a finer k-mesh than the energies' moved an energy of adsorption by up to 0.005 eV (0.3%), a wider cell (where the site was the same) by 0.006 eV (0.4%), and more held layers by 0.03 eV (1.6%), where the percentages are of those energies' mean size.", "method": "Plane-wave PAW DFT in our DFT code. rev-vdW-DF2 made the structures and vibrations, from starts that learned potentials proposed, and r²SCAN+rVV10, optB88-vdW and RPBE are single points on those structures. optB88-vdW is close kin to rev-vdW-DF2, so their agreement shows little, and RPBE has no dispersion, so it binds large fragments too weakly. A star marks what is adsorbed. Each fragment is alone in its cell on a clean face, where a film that grows is crowded and rough. Energies are electronic, with no zero-point energy unless they say so. The slab is Ti32Si32, with its lowest 36 atoms held, in a cell of 0.97 nm² by 25 Å, with a dipole correction. Its k-mesh is 2×2 shifted for structures and 3×3 shifted for energies, which are extrapolated from a Gaussian smearing of 0.2 eV. Each energy had a search for lower electronic states. rev-vdW-DF2's also tested for a magnet, and the other methods have spin only where it found one. Wavenumbers are with the slab held still, so by the reduced mass the stretch of a bond to one of its atoms is too low, by up to about half where that atom is much the lighter. Reactants and products are each at their lowest found, and apart, from runs that aren't among those timed here. Atoms count as bonded within 1.22 times the sum of their covalent radii plus 0.1 Å, and hollows of different stacking aren't told apart.", "search": "The learned potential PET-MAD began 36 scans and 80 guesses with the bonds half made, and refined the lowest. Another learned potential climbed from 32 copies of the lowest tops. DFT tried 2 of the lowest paths, and a lower one may exist. Moves between sites and conformers are taken to be faster than the step. One calculator jumped between all these structures, which is the likely cause of any warning on its trajectory's energy.", "known_errors": ["Against 15 barriers of small molecules on Ru, Rh, Ir and NiAl, derived from measurements (three are those of functionals that match molecular beams, one of them RPBE), the mean absolute error was 0.41 eV (46% of the mean size) in rev-vdW-DF2, 0.50 (55%) in r²SCAN+rVV10, 0.35 (39%) in optB88-vdW and 0.16 (18%) in RPBE. On average rev-vdW-DF2 put the 7 from the gas 0.56 eV (77%) too low, the 5 splittings on the surface 0.29 eV (31%) too low and the 3 recombinations 0.28 eV (22%) too high. In rev-vdW-DF2, 29 differences between them of over 0.2 eV (0.87 on average) were 58% off, and 86% had the right sign. So rev-vdW-DF2 missed our pass mark (0.2 eV and 25%, with differences under 50% off and 85% right in sign). RPBE met it. Trends between faces are barely tested. No measured case had a halogen, a precursor or a large ligand, or was on Mo or a silicide.", "A random 162 steps were searched again on PET-MAD alone, about three times as hard and from another seed. In rev-vdW-DF2 its top was over 0.1 eV lower (about 14% of a typical barrier) in 24, and that much higher in 11. Only 10 of the lower ones were converged saddles that lead to the products, and those were at most 0.5 eV lower.", "As a test of the program alone, VASP made r²SCAN+rVV10 single points on the same structures for 1099 steps of smaller fragments without spin. Its barriers differed from our DFT code's by a mean 0.004 eV (0.6% of their mean size), and by at most 0.03."], "outcome": "On the lowest proposed path DFT couldn't converge this step's saddle, so the barrier is only an estimate, which may be too high or too low. The top is no stationary point: DFT relaxed it with its reacting coordinates held where PET-MAD's path was highest, and with springs on any other bond within the adsorbate that was about to part. ", "reaction_energy_eV": {"rev-vdW-DF2": 0.99, "r²SCAN+rVV10": 0.92, "optB88-vdW": 1.04, "RPBE": 0.8, "range": "0.24 eV, 26% of their mean size (0.12 eV without RPBE)", "signs": "agree"}, "in_rev-vdW-DF2": {"apart": {"SiCl*": "Si to 1 Si and 2 Ti; Cl to 1 Ti", "H*": "H to 1 Si and 2 Ti", "HCl*": "Cl to 1 Ti", "Si*": "Si to 2 Si and 3 Ti"}, "at_the_top": {"bonds_to_the_slab_Å": {"Si1–Si(s)": [2.35], "Si1–Ti(s)": [2.51], "Cl2–Ti(s)": [2.59], "H3–Si(s)": [1.8], "H3–Ti(s)": [1.81, 1.83]}, "own_bonds_Å": {"Si1–Cl2": 2.71}, "bader_charge_e": -1.05, "bader_charges_e": {"Si1": 0.08, "Cl2": -0.61, "H3": -0.53}, "work_function_eV": {"clean": 4.59, "with_it": 4.99}, "d_band_centre_of_the_bonded_atoms_when_clean_eV": 1.03, "largest_move_of_a_slab_atom_Å": 0.27, "wavenumbers_cm-1": "112i 64 91 177 196 273 607 958 1573"}}, "run_times": ["a search for a fragment's poses with the learned potential PET-MAD (66 atoms): 126 s on 16 vCPUs (Intel Xeon).", "a search for a step's saddles with the learned potential PET-MAD (67 atoms): 3,423 s on 16 vCPUs (Intel Xeon).", "rev-vdW-DF2 search for a saddle and its ends in our DFT code, with the learned potential PET-MAD choosing the steps (67 atoms): 4,151 s on 16 vCPUs (Intel Xeon).", "rev-vdW-DF2 relaxation of a slab in our DFT code (64 atoms): 52 s on 16 vCPUs (Intel Xeon).", "rev-vdW-DF2 single point on a slab in our DFT code, with a search for lower electronic states, 3 runs (64 to 67 atoms): 60 to 349 s each on 16 vCPUs (AMD EPYC, Intel Xeon).", "r²SCAN+rVV10 single point on a slab in our DFT code, with a search for lower electronic states, 2 runs (64 to 67 atoms): 163 to 346 s each on 16 vCPUs (Intel Xeon).", "optB88-vdW single point on a slab in our DFT code, with a search for lower electronic states, 2 runs (64 to 67 atoms): 24 to 72 s each on 16 vCPUs (AMD EPYC, Intel Xeon).", "RPBE single point on a slab in our DFT code, with a search for lower electronic states, 2 runs (64 to 67 atoms): 32 to 33 s each on 16 vCPUs (Intel Xeon).", "searches for saddles and their ends with a learned potential, and not DFT (67 atoms): 17 s on one shared H100.", "rev-vdW-DF2 force constants of an adsorbate by finite differences in our DFT code (67 atoms): 247 s on 16 vCPUs (Intel Xeon)."]}